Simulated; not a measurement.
{"formula": "Ga3AlO6", "space_group": "R-3", "property": "spin–orbit splittings at the band edges", "method": {"name": "r²SCAN with spin–orbit coupling", "program": "dft", "known_error": "In our tests on 11 semiconductors with no atom heavier than tellurium, r²SCAN's split-off energies were typically 5% under the measured ones (in Carrier and Wei, arXiv:cond-mat/0403409), while its gaps are usually too narrow, and its spin splittings have had only one test against measurement (Sakano et al., arXiv:1205.3005)."}, "notes": ["The bands, and so the gap, were made self-consistent with spin–orbit coupling, with no atom moved.", "The crystal has an inversion, which with time reversal keeps every level twofold, so no band's spins are split.", "Coordinates of k are in the reciprocal axes of the conventional cell.", "The remaining notes are on the crystal's structure and ground state.", "The gap in r²SCAN is typically 20 to 30% too narrow, by our tests."], "values": {"r²SCAN_gap_without_the_coupling_eV": 4.21, "r²SCAN_gap_with_the_coupling_eV": 4.21, "valence_top_at": "near k = (0.31, −0.17, 0.04)", "conduction_bottom_at": "Γ", "valence_spin_splitting_meV": 0, "valence_spin_splitting_coefficient_α_eV_Å": 0, "conduction_spin_splitting_meV": 0, "conduction_spin_splitting_coefficient_α_eV_Å": 0}, "measured": ["Measured on Al0.5Ga1.5O3 (alloy, monoclinic beta, C2/m): band gap 5.15 eV (film, XPS energy loss onset)."], "structure": {"cell": {"a": 4.929, "c": 26.675}, "sites": [["Ga", "6c", 0, 0, 0.0737], ["Ga", "6c", 0, 0, 0.1784], ["Ga", "6c", 0, 0, 0.3213], ["Al", "6c", 0, 0, 0.4258], ["O", "18f", 0.001, 0.2994, 0.3759], ["O", "18f", 0.0109, 0.6955, 0.1246]], "relaxed_in": "r²SCAN", "starting_structure": "an ordered model of a disordered alloy, made by putting other elements into a structure from the Materials Project or the Crystallography Open Database and relaxing it with the learned potential PET-OMat"}, "ground_state": {"method": "r²SCAN", "program": "dft", "energy_above_hull_meV_per_atom": 21, "magnetic_order": "none"}, "notes_on_the_results": {"notes": ["Without the coupling, neither edge is a threefold level that lies clear of the other bands, so no split-off energy is given."]}, "run_times": {"this_property": ["r²SCAN+SOC single point with band energies (20 atoms, 50 k-points, with a search for the band edges over many further k-points): 12 s on 16 vCPUs (AMD EPYC)."]}}